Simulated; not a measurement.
{"formula": "Cs5KH6", "space_group": "C2/m", "property": "Bader charges", "method": {"name": "r²SCAN+rVV10, with Bader's analysis of the density", "program": "our DFT code", "known_error": "In our tests on over 100 crystals, our DFT code's and VASP's mean charges of an element differed by 0.01 e in the median, and by about 0.3 e at most, in perchlorates, where our DFT code's match a calculation with all the electrons."}, "notes": ["A Bader charge is not an oxidation state: in a salt it's usually smaller, and in an alloy it also counts how the atoms share the space.", "Our own script averages the atoms' charges, and gives any maximum of the density on a bond between two like atoms of a non-metal or metalloid to those atoms.", "The remaining notes are on the crystal's structure and ground state.", "The gap in r²SCAN+rVV10 is typically 20 to 30% too narrow, by our tests."], "values": {"mean_charges_e": {"Cs": 0.76, "K": 0.8, "H": -0.76}, "mean_basin_volumes_Å3": {"Cs": 41.7, "K": 25.4, "H": 20.0}}, "structure": {"cell": {"a": 7.583, "b": 13.111, "c": 7.56, "beta": 109.52}, "sites": [["Cs", "2a", 0, 0, 0], ["Cs", "4g", 0, 0.331, 0], ["Cs", "4h", 0, 0.1665, 0.5], ["K", "2d", 0, 0.5, 0.5], ["H", "4i", 0.2675, 0, 0.7411], ["H", "8j", 0.2362, 0.3434, 0.739]], "relaxed_in": "r²SCAN+rVV10", "starting_structure": "a calculated one from the Alexandria database"}, "ground_state": {"method": "r²SCAN+rVV10", "program": "our DFT code", "energy_above_hull_meV_per_atom": 15, "magnetic_order": "none"}, "run_times": {"this_property": ["Our DFT code, r²SCAN+rVV10 single point with Bader charges (12 atoms, 5×5×5 k-mesh): 12 s on 16 vCPUs (Intel Xeon)."]}}